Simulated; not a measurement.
{"pair": "Nb–Ru", "atomic_numbers": [41, 44], "series": ["Short-range repulsion between Nb and another atom", "Short-range repulsion between Ru and another atom"], "about": "The energy of two neutral atoms as they're pushed together, over that of the separate atoms in the same method. It sets how an ion scatters and slows in plasma etching, sputtering and implantation. Each value is that of the lowest electronic state found with the nuclei at rest. A real collision can be too fast to stay in that state, and can eject electrons, and in a solid the neighbours change the last few eV.", "method": "All-electron calculations in PySCF, spin-unrestricted, with scalar relativity (spin-free X2C), Gaussian nuclei, density fitting and no spin–orbit coupling. The basis is Dyall's uncontracted all-electron triple-zeta one, to which we added even-tempered diffuse functions, and d and f functions in its gaps. It has no counterpoise correction. Of the functionals, r²SCAN is the main one, and only ωB97M-V has a term for dispersion.", "search": "At each distance r²SCAN searched the spins and the numbers of filled σ, π, δ and φ orbitals, in the like double-zeta basis, with real orbitals and the symmetry C2v. It moved one electron at a time, tried the neighbouring distances' configurations and orbitals, and tried opposite spins on the two atoms. The other methods ranked up to twelve of its configurations within 2 eV of its lowest, in that basis. Its own lowest few and each of theirs were then run in the triple-zeta basis, where each method gives its lowest. They all start from r²SCAN's orbitals, so they can miss a state that it puts higher or lacks, as where Hartree–Fock would part the two spins further, or slide into another of the same symmetry. No solution's stability was tested, so one may be a saddle point, and too high. For each free atom, up to eight within 2 eV were run in every method. A d-block atom was also run from every high-spin filling of its s and d orbitals, and of their hybrids. Under about 100 eV, Hartree–Fock then made a like search of its own for the pair, and gives the lower of its two results. MP2 and CCSD(T) weren't run on that search's states.", "correlated_methods": "CCSD(T) is unrestricted MP2 in the triple-zeta basis, plus the difference between CCSD(T) and MP2 in the double-zeta one, without its highest empty orbitals. For the pair it's the lowest over the configurations that are lowest in r²SCAN, ωB97M-V or MP2. A run with an amplitude over 0.6 has broken down, and isn't counted, for the pair or for an atom. CCSD(T) also needs the same Hartree–Fock determinant in both bases. So under 100 eV it isn't given where a jump in the difference between their MP2 correlation energies suggests otherwise, as at about 0.2% of points. MP2 and CCSD(T) correlate the outer 29 of the 85 electrons, and are given only at distances where a gap still lies between those and the rest. In MP2 tests of four heavy pairs that freeze shallow shells, that raised the repulsion by up to 4% at 20 to 110 eV, and by up to 16% at a few eV.", "formulas": "ZBL, Kr–C and Molière aren't calculations of this pair. They're the general screened Coulomb formulas that simulators of sputtering and implantation use, with the last two on Firsov's screening length, as in SDTrimSP's manual (Mutzke et al., report IPP 2019-02).", "numerical_checks": "A sample of 89 pairs was searched again, about twice as widely. Atoms with open d shells are the hardest to search, and there is one such atom in 39 of those pairs, and two in 14. Of the sample's 1845 distances, the second search was over 0.05 eV lower at 5 (at worst by 0.08 eV, for Mg–La at 2.2 Å, or 4% of its energy of 2.11 eV), and the first at 4 (at worst by 0.12 eV, for Br–Zr at 2 Å, or 7.1% of its energy of -1.67 eV). At 24 test geometries of 12 pairs, a much finer grid, exact integrals on the same density, and dropping fewer nearly dependent functions each moved r²SCAN's repulsion by at most 0.004 eV, and at most 0.7%.", "lab_check": "This sort of pair hasn't been checked against measurements, which we have only for pairs of noble gases. Pairs of noble gases missed our check against 26 curves of 14 pairs, which were fitted to the scattering of fast beams between 1954 and 1974, and mostly come from one review (Leonas, Sov. Phys. Usp. 15, 266 (1973)). At the middles of those curves, from 0.4 to 78 eV, r²SCAN's closest approach is off by a mean 5.4% (the mark was 5%, the signed mean is +3.7% and the worst 13%), CCSD(T)'s by 5.4% and the ZBL formula's by 9.7%. In its changes between pairs, of a mean 0.61 Å, r²SCAN is off by 21% (the mark was a third), with the right sign in 219 of the 222 over 0.1 Å.", "doubts": ["Some of these results are doubtful; see the notes after them."], "free_atoms_in_r²SCAN": {"Nb": {"spin": 5, "highest_filled_level_eV": -3.62}, "Ru": {"spin": 4, "highest_filled_level_eV": -4.29}}, "energies_eV": [{"distance_Å": 0.3, "r²SCAN": 10709.0, "LDA": 10681.5, "PBE0": 10702.1, "ωB97M-V": 10707.8, "Hartree–Fock": 10721.9, "ZBL": 11005.2, "Kr–C": 10487.5, "Molière": 11132.3}, {"distance_Å": 0.35, "r²SCAN": 7303.2, "LDA": 7279.9, "PBE0": 7298.0, "ωB97M-V": 7302.5, "Hartree–Fock": 7317.9, "ZBL": 7370.6, "Kr–C": 7016.6, "Molière": 7791.4}, {"distance_Å": 0.4, "r²SCAN": 5154.8, "LDA": 5136.4, "PBE0": 5151.3, "ωB97M-V": 5154.3, "Hartree–Fock": 5168.7, "ZBL": 5109.3, "Kr–C": 4847.2, "Molière": 5623.5}, {"distance_Å": 0.45, "r²SCAN": 3616.4, "LDA": 3601.2, "PBE0": 3613.3, "ωB97M-V": 3615.1, "Hartree–Fock": 3625.5, "MP2": 3618.2, "CCSD(T)": 3619.6, "ZBL": 3640.8, "Kr–C": 3436.2, "Molière": 4148.7}, {"distance_Å": 0.5, "r²SCAN": 2611.7, "LDA": 2599.4, "PBE0": 2609.3, "ωB97M-V": 2610.7, "Hartree–Fock": 2618.8, "MP2": 2612.1, "CCSD(T)": 2613.4, "ZBL": 2653.1, "Kr–C": 2488.8, "Molière": 3110.4}, {"distance_Å": 0.6, "r²SCAN": 1474.6, "LDA": 1465.5, "PBE0": 1473.2, "ωB97M-V": 1474.2, "Hartree–Fock": 1481.3, "MP2": 1475.3, "CCSD(T)": 1476.6, "ZBL": 1484.5, "Kr–C": 1374.6, "Molière": 1808.9}, {"distance_Å": 0.7, "r²SCAN": 877.5, "LDA": 870.1, "PBE0": 876.4, "ωB97M-V": 877.2, "Hartree–Fock": 883.7, "MP2": 878.1, "CCSD(T)": 879.4, "ZBL": 875.5, "Kr–C": 800.4, "Molière": 1085.6}, {"distance_Å": 0.8, "r²SCAN": 520.1, "LDA": 513.7, "PBE0": 519.0, "ωB97M-V": 519.4, "Hartree–Fock": 525.9, "MP2": 519.5, "CCSD(T)": 520.9, "ZBL": 536.8, "Kr–C": 484.5, "Molière": 665.9}, {"distance_Å": 0.9, "r²SCAN": 303.4, "LDA": 298.3, "PBE0": 302.5, "ωB97M-V": 302.7, "Hartree–Fock": 308.4, "MP2": 302.0, "CCSD(T)": 303.6, "ZBL": 339.4, "Kr–C": 301.8, "Molière": 415.1}, {"distance_Å": 1.0, "r²SCAN": 177.4, "LDA": 173.2, "PBE0": 176.8, "ωB97M-V": 176.9, "Hartree–Fock": 182.3, "MP2": 175.6, "CCSD(T)": 177.3, "ZBL": 220.1, "Kr–C": 192.0, "Molière": 262.0}, {"distance_Å": 1.1, "r²SCAN": 104.0, "LDA": 100.2, "PBE0": 103.6, "ωB97M-V": 103.5, "Hartree–Fock": 109.0, "MP2": 101.6, "CCSD(T)": 103.6, "ZBL": 145.9, "Kr–C": 124.2, "Molière": 167.0}, {"distance_Å": 1.2, "r²SCAN": 60.14, "LDA": 56.55, "PBE0": 59.86, "ωB97M-V": 59.69, "Hartree–Fock": 65.19, "MP2": 57.31, "CCSD(T)": 59.56, "ZBL": 98.63, "Kr–C": 81.3, "Molière": 107.4}, {"distance_Å": 1.3, "r²SCAN": 33.45, "LDA": 29.88, "PBE0": 33.26, "ωB97M-V": 33.07, "Hartree–Fock": 39.05, "MP2": 30.01, "CCSD(T)": 32.66, "ZBL": 67.87, "Kr–C": 53.74, "Molière": 69.53}, {"distance_Å": 1.4, "r²SCAN": 17.04, "LDA": 13.54, "PBE0": 17.05, "ωB97M-V": 16.91, "Hartree–Fock": 23.06, "MP2": 13.22, "CCSD(T)": 16.55, "ZBL": 47.47, "Kr–C": 35.8, "Molière": 45.29}, {"distance_Å": 1.5, "r²SCAN": 7.08, "LDA": 3.645, "PBE0": 7.16, "ωB97M-V": 7.191, "Hartree–Fock": 13.38, "MP2": 2.862, "CCSD(T)": 6.292, "ZBL": 33.7, "Kr–C": 24.0, "Molière": 29.65}, {"distance_Å": 1.6, "r²SCAN": 1.162, "LDA": -2.174, "PBE0": 1.359, "ωB97M-V": 1.399, "Hartree–Fock": 7.896, "MP2": -3.375, "CCSD(T)": 0.502, "ZBL": 24.25, "Kr–C": 16.17, "Molière": 19.49}, {"distance_Å": 1.8, "r²SCAN": -3.813, "LDA": -7.054, "PBE0": -3.407, "ωB97M-V": -3.334, "Hartree–Fock": 3.002, "MP2": -4.641, "CCSD(T)": -4.232, "ZBL": 13.01, "Kr–C": 7.439, "Molière": 8.525}, {"distance_Å": 2.0, "r²SCAN": -4.566, "LDA": -7.708, "PBE0": -4.045, "ωB97M-V": -3.827, "Hartree–Fock": 1.208, "MP2": -5.516, "CCSD(T)": -4.997, "ZBL": 7.257, "Kr–C": 3.467, "Molière": 3.774}], "closest_approach": {"about": "The turning point of a head-on collision with that energy in the centre-of-mass frame, by interpolating each method's energies.", "values": [{"energy_eV": 1, "distance_Å": {"r²SCAN": 1.604, "LDA": 1.538, "PBE0": 1.609, "ωB97M-V": 1.61, "MP2": 1.522, "CCSD(T)": 1.588, "ZBL": 2.756, "Kr–C": 2.331, "Molière": 2.331}, "formulas'_errors_in_%_of_r²SCAN's_distance": {"ZBL": 71.8, "Kr–C": 45.4, "Molière": 45.3}, "of_the_methods_but_Hartree–Fock": {"spread_in_%_of_r²SCAN's_distance": 5.5, "against_ZBL": "all stop the atoms closer together"}}, {"energy_eV": 3, "distance_Å": {"r²SCAN": 1.562, "LDA": 1.509, "PBE0": 1.564, "ωB97M-V": 1.565, "Hartree–Fock": 1.8, "MP2": 1.498, "CCSD(T)": 1.549, "ZBL": 2.324, "Kr–C": 2.038, "Molière": 2.057}, "formulas'_errors_in_%_of_r²SCAN's_distance": {"ZBL": 48.8, "Kr–C": 30.5, "Molière": 31.7}, "of_the_methods_but_Hartree–Fock": {"spread_in_%_of_r²SCAN's_distance": 4.3, "against_ZBL": "all stop the atoms closer together"}}, {"energy_eV": 10, "distance_Å": {"r²SCAN": 1.465, "LDA": 1.43, "PBE0": 1.466, "ωB97M-V": 1.465, "Hartree–Fock": 1.555, "MP2": 1.426, "CCSD(T)": 1.457, "ZBL": 1.889, "Kr–C": 1.723, "Molière": 1.761}, "formulas'_errors_in_%_of_r²SCAN's_distance": {"ZBL": 28.9, "Kr–C": 17.6, "Molière": 20.2}, "of_the_methods_but_Hartree–Fock": {"spread_in_%_of_r²SCAN's_distance": 2.7, "against_ZBL": "all stop the atoms closer together"}}, {"energy_eV": 30, "distance_Å": {"r²SCAN": 1.317, "LDA": 1.299, "PBE0": 1.317, "ωB97M-V": 1.316, "Hartree–Fock": 1.35, "MP2": 1.3, "CCSD(T)": 1.313, "ZBL": 1.535, "Kr–C": 1.444, "Molière": 1.497}, "formulas'_errors_in_%_of_r²SCAN's_distance": {"ZBL": 16.5, "Kr–C": 9.6, "Molière": 13.7}, "of_the_methods_but_Hartree–Fock": {"spread_in_%_of_r²SCAN's_distance": 1.4, "against_ZBL": "all stop the atoms closer together"}}, {"energy_eV": 100, "distance_Å": {"r²SCAN": 1.107, "LDA": 1.1, "PBE0": 1.106, "ωB97M-V": 1.106, "Hartree–Fock": 1.117, "MP2": 1.103, "CCSD(T)": 1.107, "ZBL": 1.196, "Kr–C": 1.151, "Molière": 1.216}, "formulas'_errors_in_%_of_r²SCAN's_distance": {"ZBL": 8.1, "Kr–C": 3.9, "Molière": 9.9}, "of_the_methods_but_Hartree–Fock": {"spread_in_%_of_r²SCAN's_distance": 0.6, "against_ZBL": "all stop the atoms closer together"}}, {"energy_eV": 300, "distance_Å": {"r²SCAN": 0.902, "LDA": 0.899, "PBE0": 0.902, "ωB97M-V": 0.902, "Hartree–Fock": 0.905, "MP2": 0.901, "CCSD(T)": 0.902, "ZBL": 0.928, "Kr–C": 0.901, "Molière": 0.97}, "formulas'_errors_in_%_of_r²SCAN's_distance": {"ZBL": 2.9, "Kr–C": -0.1, "Molière": 7.6}, "of_the_methods_but_Hartree–Fock": {"spread_in_%_of_r²SCAN's_distance": 0.4, "against_ZBL": "all stop the atoms closer together"}}, {"energy_eV": 1000, "distance_Å": {"r²SCAN": 0.675, "LDA": 0.673, "PBE0": 0.674, "ωB97M-V": 0.675, "Hartree–Fock": 0.676, "MP2": 0.675, "CCSD(T)": 0.675, "ZBL": 0.674, "Kr–C": 0.658, "Molière": 0.717}, "formulas'_errors_in_%_of_r²SCAN's_distance": {"ZBL": -0.1, "Kr–C": -2.5, "Molière": 6.2}, "of_the_methods_but_Hartree–Fock": {"spread_in_%_of_r²SCAN's_distance": 0.3, "against_ZBL": "they disagree on the sign"}}, {"energy_eV": 3000, "distance_Å": {"r²SCAN": 0.4782, "LDA": 0.4775, "PBE0": 0.478, "ωB97M-V": 0.4781, "Hartree–Fock": 0.4786, "MP2": 0.4782, "CCSD(T)": 0.4782, "ZBL": 0.4802, "Kr–C": 0.4707, "Molière": 0.506}, "formulas'_errors_in_%_of_r²SCAN's_distance": {"ZBL": 0.4, "Kr–C": -1.6, "Molière": 5.9}, "of_the_methods_but_Hartree–Fock": {"spread_in_%_of_r²SCAN's_distance": 0.2, "against_ZBL": "all stop the atoms closer together"}}]}, "momentum_transfer_cross_section": {"about": "The classical scattering integral of 1 − cos θ over the impact area, at that energy in the centre-of-mass frame, by our own quadrature. A calculated curve counts only where it's positive, so the pair's attraction is left out. The nuclear stopping is the energy that the moving atom loses to one at rest, integrated over the impact area, and so is that area times half its loss in a head-on collision. It's for the elements' mean masses, and leaves out electronic stopping.", "values": [{"energy_eV": 100, "area_Å²": {"r²SCAN": 4.35, "LDA": 4.29, "PBE0": 4.34, "ωB97M-V": 4.34, "MP2": 4.31, "CCSD(T)": 4.34, "ZBL": 5.22, "Kr–C": 4.78, "Molière": 5.27}, "formulas'_errors_in_%_of_r²SCAN's_area": {"ZBL": 20.0, "Kr–C": 9.9, "Molière": 21.1}, "nuclear_stopping": {"Nb on Ru": {"energy_in_the_laboratory_eV": 192, "eV_Å²": {"r²SCAN": 416.0, "ZBL": 500.0}}, "Ru on Nb": {"energy_in_the_laboratory_eV": 209, "eV_Å²": {"r²SCAN": 453.0, "ZBL": 544.0}}}}, {"energy_eV": 300, "area_Å²": {"r²SCAN": 2.96, "LDA": 2.94, "PBE0": 2.96, "ωB97M-V": 2.96, "MP2": 2.96, "CCSD(T)": 2.96, "ZBL": 3.21, "Kr–C": 3.02, "Molière": 3.45}, "formulas'_errors_in_%_of_r²SCAN's_area": {"ZBL": 8.4, "Kr–C": 1.9, "Molière": 16.5}, "nuclear_stopping": {"Nb on Ru": {"energy_in_the_laboratory_eV": 576, "eV_Å²": {"r²SCAN": 851.0, "ZBL": 922.0}}, "Ru on Nb": {"energy_in_the_laboratory_eV": 626, "eV_Å²": {"r²SCAN": 926.0, "ZBL": 1000.0}}}}, {"energy_eV": 1000, "area_Å²": {"r²SCAN": 1.75, "LDA": 1.74, "PBE0": 1.75, "ωB97M-V": 1.75, "MP2": 1.75, "CCSD(T)": 1.75, "ZBL": 1.75, "Kr–C": 1.67, "Molière": 1.97}, "formulas'_errors_in_%_of_r²SCAN's_area": {"ZBL": 0.3, "Kr–C": -4.6, "Molière": 12.7}, "nuclear_stopping": {"Nb on Ru": {"energy_in_the_laboratory_eV": 1919, "eV_Å²": {"r²SCAN": 1680.0, "ZBL": 1680.0}}, "Ru on Nb": {"energy_in_the_laboratory_eV": 2088, "eV_Å²": {"r²SCAN": 1820.0, "ZBL": 1830.0}}}}, {"energy_eV": 3000, "area_Å²": {"r²SCAN": 0.929, "LDA": 0.926, "PBE0": 0.928, "ωB97M-V": 0.929, "MP2": 0.93, "CCSD(T)": 0.93, "ZBL": 0.928, "Kr–C": 0.889, "Molière": 1.05}, "formulas'_errors_in_%_of_r²SCAN's_area": {"ZBL": -0.1, "Kr–C": -4.3, "Molière": 12.9}, "nuclear_stopping": {"Nb on Ru": {"energy_in_the_laboratory_eV": 5758, "eV_Å²": {"r²SCAN": 2670.0, "ZBL": 2670.0}}, "Ru on Nb": {"energy_in_the_laboratory_eV": 6264, "eV_Å²": {"r²SCAN": 2900.0, "ZBL": 2900.0}}}}]}, "electronic_states": {"about": "In r²SCAN. The screening is the energy as a share of the bare nuclei's repulsion. The spin is the excess of electrons with one spin over those with the other, or 2S. Where S² is well over S(S + 1), the determinant mixes several spin states, and its spin needn't be the true ground state's. Other methods' spins are given where their lowest configuration's differs. A dipole is positive if the second atom's end is. The next configuration's energy is over the lowest's, and is given only where one that was run lies within 1 eV. It has to differ in its numbers of σ, π, δ or φ electrons, or of doubly filled orbitals.", "values": [{"distance_Å": 0.3, "screening": 0.124, "electrons": "31 σ, 38 π, 12 δ, 4 φ", "spin": 3, "S²": 3.75, "highest_filled_level_eV": -4.16, "dipole_D": 0.31, "spin_in_other_methods": {"LDA": 1}, "next_configuration_eV": 0.33, "starts_tried": 15}, {"distance_Å": 0.35, "screening": 0.0984, "electrons": "32 σ, 37 π, 12 δ, 4 φ", "spin": 1, "S²": 0.76, "highest_filled_level_eV": -2.97, "dipole_D": 2.0, "next_configuration_eV": 0.78, "starts_tried": 17}, {"distance_Å": 0.4, "screening": 0.0794, "electrons": "34 σ, 36 π, 12 δ, 3 φ", "spin": 1, "S²": 1.45, "highest_filled_level_eV": -3.09, "dipole_D": 0.52, "next_configuration_eV": 0.2, "starts_tried": 34}, {"distance_Å": 0.45, "screening": 0.0626, "electrons": "35 σ, 37 π, 12 δ, 1 φ", "spin": 3, "S²": 3.76, "highest_filled_level_eV": -3.18, "dipole_D": -0.28, "spin_in_other_methods": {"PBE0": 1, "ωB97M-V": 1, "MP2": 1, "CCSD(T)": 1}, "next_configuration_eV": 0.13, "starts_tried": 28}, {"distance_Å": 0.5, "screening": 0.0503, "electrons": "35 σ, 38 π, 12 δ", "spin": 3, "S²": 3.76, "highest_filled_level_eV": -3.85, "dipole_D": -1.84, "spin_in_other_methods": {"LDA": 1, "ωB97M-V": 1, "MP2": 1, "CCSD(T)": 1}, "next_configuration_eV": 0.33, "starts_tried": 25}, {"distance_Å": 0.6, "screening": 0.0341, "electrons": "35 σ, 38 π, 12 δ", "spin": 3, "S²": 3.76, "highest_filled_level_eV": -3.66, "dipole_D": -2.88, "next_configuration_eV": 0.72, "starts_tried": 22}, {"distance_Å": 0.7, "screening": 0.0236, "electrons": "35 σ, 38 π, 12 δ", "spin": 3, "S²": 3.76, "highest_filled_level_eV": -3.49, "dipole_D": -3.08, "next_configuration_eV": 0.43, "starts_tried": 20}, {"distance_Å": 0.8, "screening": 0.016, "electrons": "36 σ, 37 π, 12 δ", "spin": 1, "S²": 0.77, "highest_filled_level_eV": -3.35, "dipole_D": -2.0, "next_configuration_eV": 0.38, "starts_tried": 18}, {"distance_Å": 0.9, "screening": 0.0105, "electrons": "36 σ, 37 π, 12 δ", "spin": 1, "S²": 0.77, "highest_filled_level_eV": -3.15, "dipole_D": -2.13, "next_configuration_eV": 0.3, "starts_tried": 18}, {"distance_Å": 1.0, "screening": 0.00683, "electrons": "36 σ, 37 π, 12 δ", "spin": 1, "S²": 0.77, "highest_filled_level_eV": -3.17, "dipole_D": -2.24, "next_configuration_eV": 0.24, "starts_tried": 18}, {"distance_Å": 1.1, "screening": 0.0044, "electrons": "36 σ, 37 π, 12 δ", "spin": 1, "S²": 0.8, "highest_filled_level_eV": -3.2, "dipole_D": -2.07, "spin_in_other_methods": {"Hartree–Fock": 3}, "next_configuration_eV": 0.16, "starts_tried": 19}, {"distance_Å": 1.2, "screening": 0.00278, "electrons": "36 σ, 37 π, 12 δ", "spin": 1, "S²": 0.94, "highest_filled_level_eV": -3.21, "dipole_D": -1.67, "next_configuration_eV": 0.05, "starts_tried": 32}, {"distance_Å": 1.3, "screening": 0.00167, "electrons": "37 σ, 36 π, 12 δ", "spin": 1, "S²": 0.76, "highest_filled_level_eV": -3.3, "dipole_D": -1.0, "next_configuration_eV": 0.12, "starts_tried": 34}, {"distance_Å": 1.4, "screening": 0.000918, "electrons": "37 σ, 36 π, 12 δ", "spin": 1, "S²": 0.77, "highest_filled_level_eV": -3.18, "dipole_D": -1.09, "next_configuration_eV": 0.13, "starts_tried": 32}, {"distance_Å": 1.5, "screening": 0.000409, "electrons": "36 σ, 36 π, 13 δ", "spin": 1, "S²": 0.76, "highest_filled_level_eV": -3.07, "dipole_D": -1.14, "next_configuration_eV": 0.25, "starts_tried": 39}, {"distance_Å": 1.6, "screening": 7.16e-05, "electrons": "36 σ, 36 π, 13 δ", "spin": 1, "S²": 0.99, "highest_filled_level_eV": -2.86, "dipole_D": -0.94, "next_configuration_eV": 0.43, "starts_tried": 30}, {"distance_Å": 1.8, "screening": -0.000264, "electrons": "36 σ, 36 π, 13 δ", "spin": 1, "S²": 0.87, "highest_filled_level_eV": -3.24, "dipole_D": -0.95, "next_configuration_eV": 0.7, "starts_tried": 24}, {"distance_Å": 2.0, "screening": -0.000352, "electrons": "36 σ, 36 π, 13 δ", "spin": 1, "S²": 1.24, "highest_filled_level_eV": -3.47, "dipole_D": -1.23, "spin_in_other_methods": {"MP2": 3}, "next_configuration_eV": 0.84, "starts_tried": 25}]}, "convergence_with_the_basis": [{"distance_Å": 0.5, "r²SCAN_eV": {"double_zeta": 2628.7, "triple_zeta": 2611.7, "quadruple_zeta": 2606.6}, "triple_over_quadruple_in_%": 0.2}, {"distance_Å": 0.9, "r²SCAN_eV": {"double_zeta": 305.2, "triple_zeta": 303.4, "quadruple_zeta": 302.0}, "triple_over_quadruple_in_%": 0.5}, {"distance_Å": 1.3, "r²SCAN_eV": {"double_zeta": 34.13, "triple_zeta": 33.45, "quadruple_zeta": 33.13}, "triple_over_quadruple_in_%": 1.0}, {"distance_Å": 1.6, "r²SCAN_eV": {"double_zeta": 1.406, "triple_zeta": 1.162, "quadruple_zeta": 1.095}, "triple_over_quadruple_in_%": 6.1}], "against_VASP": {"about": "How close VASP's PAW files can come. These are other runs than those above: r²SCAN without spin and with Fermi smearing of 0.3 eV, for the pair and its atoms, so that both codes treat spin and occupations alike. The values are free energies. VASP had its PBE-made files, a cubic box of 11 Å and the stated cutoff. Its error is against PySCF with all electrons, and includes those of its frozen cores, its overlapping spheres, its cutoff and its box, and that of PySCF's basis. The box's reached 3.5% in tests with Cs, at 3 eV. VASP's error is given as a percentage only where the all-electron repulsion is over 3 eV. A null is a run that didn't converge or finish, as VASP's may not where its spheres overlap far.", "values": [{"distance_Å": 1.0, "all_electrons_eV": 173.7, "VASP_eV": {"Nb_pv and Ru at 400 eV": 102.2, "Nb_sv and Ru_pv at 400 eV": 152.9, "Nb_sv_GW and Ru_sv_GW at 900 eV": 187.2}, "error_in_%": {"Nb_pv and Ru at 400 eV": -41.1, "Nb_sv and Ru_pv at 400 eV": -12.0, "Nb_sv_GW and Ru_sv_GW at 900 eV": 7.8}}, {"distance_Å": 1.1, "all_electrons_eV": 100.2, "VASP_eV": {"Nb_pv and Ru at 400 eV": 62.15, "Nb_sv and Ru_pv at 400 eV": 94.58, "Nb_sv_GW and Ru_sv_GW at 900 eV": 107.3}, "error_in_%": {"Nb_pv and Ru at 400 eV": -38.0, "Nb_sv and Ru_pv at 400 eV": -5.6, "Nb_sv_GW and Ru_sv_GW at 900 eV": 7.1}}, {"distance_Å": 1.2, "all_electrons_eV": 56.31, "VASP_eV": {"Nb_pv and Ru at 400 eV": 36.49, "Nb_sv and Ru_pv at 400 eV": 55.47, "Nb_sv_GW and Ru_sv_GW at 900 eV": 59.58}, "error_in_%": {"Nb_pv and Ru at 400 eV": -35.2, "Nb_sv and Ru_pv at 400 eV": -1.5, "Nb_sv_GW and Ru_sv_GW at 900 eV": 5.8}}, {"distance_Å": 1.3, "all_electrons_eV": 29.58, "VASP_eV": {"Nb_pv and Ru at 400 eV": 19.83, "Nb_sv and Ru_pv at 400 eV": 29.65, "Nb_sv_GW and Ru_sv_GW at 900 eV": 31.03}, "error_in_%": {"Nb_pv and Ru at 400 eV": -33.0, "Nb_sv and Ru_pv at 400 eV": 0.2, "Nb_sv_GW and Ru_sv_GW at 900 eV": 4.9}}, {"distance_Å": 1.4, "all_electrons_eV": 13.21, "VASP_eV": {"Nb_pv and Ru at 400 eV": 8.928, "Nb_sv and Ru_pv at 400 eV": 13.45, "Nb_sv_GW and Ru_sv_GW at 900 eV": 13.76}, "error_in_%": {"Nb_pv and Ru at 400 eV": -32.4, "Nb_sv and Ru_pv at 400 eV": 1.8, "Nb_sv_GW and Ru_sv_GW at 900 eV": 4.2}}, {"distance_Å": 1.5, "all_electrons_eV": 3.295, "VASP_eV": {"Nb_pv and Ru at 400 eV": 1.863, "Nb_sv and Ru_pv at 400 eV": 3.629, "Nb_sv_GW and Ru_sv_GW at 900 eV": 3.443}, "error_in_%": {"Nb_pv and Ru at 400 eV": -43.5, "Nb_sv and Ru_pv at 400 eV": 10.2, "Nb_sv_GW and Ru_sv_GW at 900 eV": 4.5}}, {"distance_Å": 1.6, "all_electrons_eV": -2.522, "VASP_eV": {"Nb_pv and Ru at 400 eV": -2.583, "Nb_sv and Ru_pv at 400 eV": -2.153, "Nb_sv_GW and Ru_sv_GW at 900 eV": -2.513}}, {"distance_Å": 1.8, "all_electrons_eV": -7.373, "VASP_eV": {"Nb_pv and Ru at 400 eV": -6.848, "Nb_sv and Ru_pv at 400 eV": -7.108, "Nb_sv_GW and Ru_sv_GW at 900 eV": -7.388}}, {"distance_Å": 2.0, "all_electrons_eV": -8.016, "VASP_eV": {"Nb_pv and Ru at 400 eV": -7.742, "Nb_sv and Ru_pv at 400 eV": -7.919, "Nb_sv_GW and Ru_sv_GW at 900 eV": -8.021}}, {"distance_Å": 2.2, "all_electrons_eV": -7.154, "VASP_eV": {"Nb_pv and Ru at 400 eV": -7.064, "Nb_sv and Ru_pv at 400 eV": -7.14, "Nb_sv_GW and Ru_sv_GW at 900 eV": -7.155}}]}, "notes_on_the_results": {"doubts": ["At 1.8, 2 Å a coupled-cluster amplitude is over 0.25, so one determinant describes the pair poorly, and MP2 and CCSD(T) are less sure there.", "At 1.4, 1.5, 1.6 Å MP2 is over 1.5 eV and over 10% from CCSD(T), so its second order isn't enough there."]}, "run_times": ["a free atom's levels in PySCF, in r²SCAN and then Hartree–Fock, to choose its frozen core, 2 runs (1 atoms): 13 to 31 s each on 16 vCPUs (AMD EPYC).", "all-electron runs of a free atom in PySCF: a search of its configurations in r²SCAN, and then LDA, PBE0, ωB97M-V, Hartree–Fock, MP2 and CCSD(T), 2 runs (1 atoms): 129 to 170 s each on 16 vCPUs (AMD EPYC).", "all-electron runs of the pair at each distance in PySCF: a search of its configurations in r²SCAN, and then LDA, PBE0, ωB97M-V, Hartree–Fock, MP2 and CCSD(T) (2 atoms): 10,154 s on 32 vCPUs (AMD EPYC).", "a search of the pair's configurations, in all-electron Hartree–Fock in PySCF (2 atoms): 4,916 s on 16 vCPUs (Intel Xeon).", "all-electron runs of a free atom in PySCF, from each high-spin filling of its s and d orbitals: r²SCAN, LDA, PBE0, ωB97M-V, Hartree–Fock, MP2 and CCSD(T), 2 runs (1 atoms): 182 to 512 s each on 16 vCPUs (AMD EPYC).", "all-electron r²SCAN single points without spin in PySCF, of the pair and its atoms (2 atoms): 237 s on 16 vCPUs (Intel Xeon)."]}